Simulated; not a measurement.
{"formula": "Ti3PdPtIn3", "space_group": "P-6", "property": "magnetic ground state among collinear orders", "method": {"name": "r²SCAN", "program": "dft", "known_error": "On metals with no moment on V to Ni or in an f shell in our tests, it told rightly whether a magnet has a net moment or is an antiferromagnet in 4 of 7, gave moments to 7 of 18 that have no magnetic order, and made weak magnets' moments several times too large. Its competing phases and elements may have used any of our builds. Put on one zero, their energies agreed within 0.13 meV per atom in nine of ten, but about one magnetic run in fifty ended in another state."}, "notes": ["The moments are spins alone, and a site's is that within a sphere whose radius is about 0.4 of its atom's shortest bond.", "The values with spin–orbit coupling rest on a further run, with no atom moved and the spins started along c. All the others leave it out.", "The polarisation is averaged over about 0.1 eV.", "r²SCAN can give a metal moments that are too large, or that the real one lacks, and can choose the wrong order."], "caution": "Some of these results are doubtful; see the notes after them.", "structure": {"cell": {"a": 7.414, "c": 3.045}, "sites": [["Ti", "3j", 0.0755, 0.3375, 0], ["Pd", "1b", 0, 0, 0.5], ["Pt", "1d", "1/3", "2/3", 0.5], ["In", "3k", 0.4255, 0.3283, 0.5]], "relaxed_in": "r²SCAN", "starting_structure": "a calculated one from the Open Quantum Materials Database"}, "values": {"magnetic_order": "ferrimagnetic", "kind_of_order_is_decided_in_this_method": false, "net_moment_μB_per_formula_unit": 0.56, "magnetisation_T": 0.045, "site_moments_μB": {"Ti": [0.51, -0.61]}, "spin_polarisation_at_fermi_level_percent": 13, "with_spin_orbit": {"sizes_of_spin_moments_μB": {"Ti": {"from": 0.49, "to": 0.6}}, "net_spin_moment_μB_per_formula_unit": 0.53}, "without_it_on_the_same_k_points": {"sizes_of_spin_moments_μB": {"Ti": {"from": 0.5, "to": 0.61}}, "net_spin_moment_μB_per_formula_unit": 0.54}, "list_of_orders": [{"order": "the ground state's order (spins opposed in 2/3 of the Ti–Ti pairs at 3.85 Å, 2/3 at 3.94 Å and 2/3 at 5.22 Å)", "energy_meV_per_magnetic_atom": -10.8}, {"order": "spins opposed in 2/3 of the Ti–Ti pairs at 3.85 Å, none at 3.94 Å and 2/3 at 5.22 Å", "energy_meV_per_magnetic_atom": -8.9}, {"order": "spins opposed in none of the Ti–Ti pairs at 3.85 Å, 2/3 at 3.94 Å and 2/3 at 5.22 Å", "energy_meV_per_magnetic_atom": -8.5}, {"order": "spins opposed in 2/3 of the Ti–Ti pairs at 3.85 Å, 2/3 at 3.94 Å and none at 5.22 Å", "energy_meV_per_magnetic_atom": -1.0}, {"order": "parallel spins (0.4 μB on Ti)", "energy_meV_per_magnetic_atom": 0}]}, "ground_state": {"method": "r²SCAN", "program": "dft", "energy_above_hull_meV_per_atom": 12}, "notes_on_the_results": {"notes": ["By their coarse meshes of k-points, the list's energies can be several meV off.", "The magnetic order is undecided, since the lowest states are too close to rank with confidence. One of them has opposed spins and no net moment, and the values are for another. Spins are parallel out to 3.04 Å, and opposed in 2/3 of the Ti–Ti pairs at 3.85 Å and in 2/3 at 3.94 Å.", "This is the lowest state found from ten collinear starts. The list's distances and energies, per Ti, are from rougher runs with fewer k-points, on the structure relaxed from parallel spins. With the full k-points, and relaxed only where that promised a gain, this state lies 11.1 meV per Ti below parallel spins. Relaxing this order promised next to no gain, so its structure is the one to which the parallel start relaxed. The list leaves out the state without moments, which lies at +48."]}}